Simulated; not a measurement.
{"formula": "Li2PuN2", "space_group": "P-3m1", "property": "optical response and colour of a metal", "method": {"name": "r²SCAN", "program": "dft", "known_error": "In our tests on 21 metals, its reflectance near 633 nm missed the measured one by 4 percentage points in the median, but by 19 to 28 in copper, TiN and AuAl₂, and in an earlier test by 38 in VN."}, "notes": ["The spectrum is that of independent particles, without local fields or spin–orbit coupling. The free electrons' damping isn't calculated, but taken as 0.1 eV. The transitions between bands are smeared by 0.1 eV, and their lifetimes, which would smooth peaks and dips, are left out.", "A reflectance is a flat surface's at normal incidence, and the colour is that of its mirror reflection in daylight. They and ε are means over polarisations. The film is free-standing and has that mean ε, and the sunlight is AM1.5G. The sphere is far smaller than the wavelength, and a value for a range is a mean over photon energy. The dip is the lowest clear local minimum from 390 to 750 nm, and its place is only rough.", "The remaining notes are on the crystal's structure and ground state.", "A partly filled 5f shell has several states in r²SCAN, and a calculation can end in one that is up to 0.1 eV per atom above the lowest, with another gap and another ranking of the magnetic orders. In our tests, r²SCAN's volumes for metals with moments on plutonium ran from 6% too small to 10% too large.", "The ground state's moments on plutonium are the spins alone, without the orbital moments that spin–orbit coupling brings. The real moments on plutonium, and their order, may be quite different, and in many such metals they vanish.", "DFT can miss strong correlation in the 5f bands of plutonium, so the real states at the Fermi level may be quite different.", "r²SCAN can give a metal moments that are too large, or that the real one lacks, and can choose the wrong order."], "caution": "Some of these results are doubtful; see the notes after them.", "structure": {"cell": {"a": 3.498, "c": 5.467}, "sites": [["Li", "2d", "1/3", "2/3", 0.3939], ["Pu", "1a", 0, 0, 0], ["N", "2d", "1/3", "2/3", 0.7728]], "relaxed_in": "r²SCAN", "starting_structure": "a calculated one, made by putting other elements into a structure from the Materials Project or the Crystallography Open Database and relaxing it with the learned potential PET-OMat"}, "values": {"unscreened_plasma_energy_of_free_electrons_eV": null, "polarisation_of_plasmon_and_onset": "none, as they are those of the mean ε", "lowest_plasmon_eV": null, "interband_onset_eV": null, "reflectance_percent": {"450 nm": 21, "550 nm": 22, "633 nm": 24, "650 nm": 24}, "permittivity_at_633_nm": {"ε1": 4.7, "ε2": 4.2}, "dip_in_reflectance": {"wavelength_nm": 480, "reflectance_percent": 20}, "interband_ε2": {"0.5 eV": 4.3, "0.75 eV": 8.1, "1 eV": 8.4, "1.25 eV": 7.3, "1.5 eV": 7.0, "2 eV": 4.0, "3 eV": 2.8, "5 eV": 6.3}, "colour_CIELAB": {"L*": 54, "a*": 2, "b*": 2, "C*": 2}, "sunlight_absorbed_by_an_opaque_piece_percent": 73, "daylight_through_a_10_nm_film_percent": 67, "width_of_hyperbolic_range_eV": null, "absorption_of_a_small_sphere_in_water_um2_per_um3": {"400 to 700 nm": 8.8, "700 to 1350 nm": 6.2}, "mean_interband_ε2_from_800_to_2500_nm": 7.4}, "ground_state": {"method": "r²SCAN", "program": "dft", "energy_above_hull_meV_per_atom": 0, "magnetic_order": "ferromagnetic"}, "notes_on_the_results": {"notes": ["In this method it is a semimetal, whose few free carriers depend on how the Fermi level is smeared. Their plasma energy comes out about 1.3 eV (1.5 across c and 0.5 along c), which is too rough to count as a value, and the plasmon gets none either.", "Up to 8 eV, the mean ε₂ of the transitions between bands has local peaks of 8.4 at 1.0 eV and 6.9 at 4.7 eV. It is already over 1 at 0.3 eV, the lowest energy that is looked at, so no onset is given.", "At 633 nm, by axis, ε is 4.2 + 5.8i across c and 5.8 + 1.0i along c. Depending on the polarisation, the reflectance runs from 18 to 29%, a contrast of 11 points.", "Between 0.5 and 5 eV, a small sphere of it in water absorbs with its most prominent peak at 2.32 eV, where its cross-section for each volume is 9.8 μm² per μm³ and ε is 4.0 + 4.2i for the polarisation that absorbs most. By 5 eV that cross-section has risen further, to 42. The sphere's plasmon needs ε₁ near −3.5 and a small ε₂.", "From 0.3 eV, the lowest energy that is looked at, to 0.45 eV, ε₁ is negative for one polarisation and positive for another. But to count as hyperbolic it has to be larger in size than ε₂ in both, and no such range is 0.05 eV wide. Within that stretch it comes nearest at 0.30 eV, where ε is −4.7 + 14i across c and 4.6 + 3.9i along c.", "These are the figures of the magnetic order that is given, and can change much with that order. The plasma energy and colour can be far off if the moments are false. Correlation, which makes the electrons of a narrow f band heavier, is left out, so the real plasma energies are probably lower. Its magnetic order, with its orbitals, has less symmetry than the structure, and so adds to any difference between polarisations. Domains, or warmth, would average that part out. r²SCAN misplaces the f levels of Pu, so the transitions from or to them are unreliable.", "The order of its spins splits polarisations that the structure makes alike, so its contrast between polarisations and any hyperbolic range may owe something to that order, and aren't given as values.", "The remaining notes are on the crystal's structure and ground state.", "A distortion to a lower symmetry strains the crystal by up to 0.8% and shifts atoms by up to 0.03 Å, which is averaged out in the structure that is given.", "The ground state's bands, in r²SCAN, touch or overlap only slightly, and that functional can close a real gap."]}, "run_times": {"this_property": ["r²SCAN single point with independent-particle optics (5 atoms, 1,440 k-points, 32 empty bands, k·p interpolation between the k-points, spin-polarised): 5.1 min on 16 vCPUs (Intel Xeon)."]}}